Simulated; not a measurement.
{"formula": "YPd4AuAl2", "space_group": "I4/mmm", "property": "orbital make-up of the electronic states", "method": {"name": "r²SCAN, with Löwdin's projections of the states", "program": "our DFT code", "known_error": "In our tests on 61 crystals, our DFT code and VASP agreed within 0.05 eV on a centre and 1 point on a share nine times in ten, but another choice of orbitals often changes a share by 10 to 60% of itself, and typically moves a centre by 0.1 eV, or by 0.3 for an early metal's d and 0.7 for a metal's p."}, "notes": ["Our DFT code projects the states on free atoms' orbitals, made orthogonal by Löwdin's method, and our own script averages over energy, so counts and shares are approximate.", "A shell's centre is the mean energy of the middle 80% of its filled states, over all its element's atoms, and its marks are the means around their 10% and 90% points. Its count includes its share of the bonds, so a formally empty shell has one too.", "Energies are from the Fermi level, and states are counted down to −12 eV, or −17 for Y 4d and Al 3p. A shell may have gaps between its marks, so its centre is a mean and needn't be a level. Weight in a distant band can pull a mark far out, and the centre too.", "Densities of states are of both spins, and are converged to about 5%, except beside narrow peaks and in dips. Those at the Fermi level are averaged over about 0.1 eV, so beside a steep edge they take in its tail.", "The rest of the states lies in shells that aren't named, such as most elements' outer s, or in no orbital, as between the atoms. Most metals' empty p shells aren't projected on, so their neighbours' counts and shares take in part of that weight.", "The d shell of Y is wide enough to take in part of the neighbours' states, so its weight in the filled states and at the Fermi level can be too high.", "These states are calculated without spin–orbit coupling, which would split Au 5d."], "values": {"filled_shells": {"Y 4d": {"electrons_per_atom": 2.0, "centre_eV": -3.46, "lower_mark_eV": -6.1, "upper_mark_eV": -0.7}, "Pd 4d": {"electrons_per_atom": 9.4, "centre_eV": -3.8, "lower_mark_eV": -5.7, "upper_mark_eV": -2.3}, "Au 5d": {"electrons_per_atom": 9.6, "centre_eV": -5.22, "lower_mark_eV": -6.0, "upper_mark_eV": -3.3}, "Al 3p": {"electrons_per_atom": 2.2, "centre_eV": -4.21, "lower_mark_eV": -7.6, "upper_mark_eV": -0.7}}, "states_at_the_fermi_level_per_eV_per_atom": 0.21, "mean_states_per_eV_per_atom_in_ranges_from_the_fermi_level": {"−1.5 to 0 eV": 0.28, "−0.3 to 0 eV": 0.22, "0 to 0.3 eV": 0.24, "0 to 1.5 eV": 0.39}, "shares_at_the_fermi_level_percent": {"Al 3p": 34, "Pd 4d": 30, "Y 4d": 12, "Au 5d": 3, "the rest": 22}, "states_at_the_fermi_level_per_eV_per_atom_of_its_element": {"Y 4d": 0.21, "Pd 4d": 0.13, "Au 5d": 0.049, "Al 3p": 0.29}}, "structure": {"cell": {"a": 4.205, "c": 14.531}, "sites": [["Y", "2a", 0, 0, 0], ["Pd", "8g", 0, 0.5, 0.1452], ["Au", "2b", 0, 0, 0.5], ["Al", "4e", 0, 0, 0.2526]], "relaxed_in": "r²SCAN", "starting_structure": "a calculated one, made by putting other elements into a structure from the Materials Project or the Crystallography Open Database and relaxing it with the learned potential PET-OMat"}, "ground_state": {"method": "r²SCAN", "program": "our DFT code", "energy_above_hull_meV_per_atom": 0, "magnetic_order": "none"}, "notes_on_the_results": {"notes": ["Within 1.5 eV of the Fermi level the density of states, per eV and atom and averaged over about 0.1 eV, is highest (0.47) at the upper end of that range. Within 1.5 eV of the Fermi level it is lowest (0.21) at −0.20 eV."]}, "run_times": {"this_property": ["Our DFT code, r²SCAN single point with density of states (8 atoms, 9×9×9 k-mesh, 16×16×16 k-mesh for the density of states): 16 s on 16 vCPUs (AMD EPYC)."]}}